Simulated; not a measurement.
{"formula": "GdScZn4", "space_group": "P6/mmm", "property": "optical response and colour of a metal", "method": {"name": "r²SCAN", "program": "dft", "known_error": "In our tests on 21 metals, its reflectance near 633 nm missed the measured one by 4 percentage points in the median, but by 19 to 28 in copper, TiN and AuAl₂, and in an earlier test by 38 in VN."}, "notes": ["The spectrum is that of independent particles, without local fields or spin–orbit coupling. The free electrons' damping isn't calculated, but taken as 0.1 eV. The transitions between bands are smeared by 0.1 eV, and their lifetimes, which would smooth peaks and dips, are left out.", "A reflectance is a flat surface's at normal incidence, and the colour is that of its mirror reflection in daylight. They and ε are means over polarisations. The film is free-standing and has that mean ε, and the sunlight is AM1.5G. The sphere is far smaller than the wavelength, and a value for a range is a mean over photon energy.", "These are the figures of the magnetic order that is given, and can change much with that order. The plasma energy and colour can be far off if the moments are false. r²SCAN misplaces the f levels of Gd, so the transitions from or to them are unreliable.", "The lowest plasmon is taken as the first energy at which ε₁ rises through zero with an ε₂ under 2, or under 5 if that zero is sharp. The strongest peak of energy loss can lie far higher. Over 8 eV ε₁ often grazes zero, so the plasmon can be many eV wide, and another zero could have counted. Its energy hasn't been tested against measurement.", "The remaining notes are on the crystal's structure and ground state.", "r²SCAN can choose the wrong magnetic order in a metal."], "structure": {"cell": {"a": 4.355, "c": 6.874}, "sites": [["Gd", "1a", 0, 0, 0], ["Sc", "1b", 0, 0, 0.5], ["Zn", "4h", "1/3", "2/3", 0.2882]], "relaxed_in": "r²SCAN", "starting_structure": "a guess, made by putting other elements into another crystal's structure, and relaxing or resizing it with learned potentials"}, "values": {"unscreened_plasma_energy_of_free_electrons_eV": 4.32, "least_unscreened_plasma_energy_over_polarisations_eV": 3.92, "polarisation_of_plasmon_and_onset": "across c", "lowest_plasmon_eV": 13.51, "interband_onset_eV": null, "reflectance_percent": {"450 nm": 44, "550 nm": 48, "633 nm": 57, "650 nm": 58}, "permittivity_at_633_nm": {"ε1": -5.6, "ε2": 13}, "interband_ε2": {"0.5 eV": 33, "0.75 eV": 32, "1 eV": 35, "1.25 eV": 27, "1.5 eV": 22, "2 eV": 12, "3 eV": 7.4, "5 eV": 9.9}, "plasmonic_quality_−ε1/ε2_at_633_nm": 0.44, "colour_CIELAB": {"L*": 75, "a*": 4, "b*": 5, "C*": 7}, "sunlight_absorbed_by_an_opaque_piece_percent": 42, "daylight_through_a_10_nm_film_percent": 38, "width_of_hyperbolic_range_eV": 0.0, "absorption_of_a_small_sphere_in_water_um2_per_um3": {"400 to 700 nm": 24, "700 to 1350 nm": 6.0}, "mean_interband_ε2_from_800_to_2500_nm": 30}, "ground_state": {"method": "r²SCAN", "program": "dft", "energy_above_hull_meV_per_atom": 0, "magnetic_order": "ferromagnetic"}, "notes_on_the_results": {"notes": ["The free electrons' plasma energy is 4.32 eV (4.5 across c and 3.9 along c). The plasmon is given for light polarised across c, where the crystal conducts best. That polarisation's ε₁ first rises through zero at 2.30 eV, but with an ε₂ of 9.1 that is too damped to count as a plasmon. The lowest zero that is sharp, or has little loss, is the plasmon at 13.51 eV.", "Up to 8 eV, the mean ε₂ of the transitions between bands has a local peak of 9.9 at 5.0 eV. For light polarised across c, the ε₂ of the transitions between bands is already over 1 at 0.3 eV, the lowest energy that is looked at, so no onset is given. A clear window, in which it stays under 1 just above the plasmon, is looked for only where the plasmon lies under 5 eV.", "At 633 nm, depending on the polarisation, it reflects 54% across c and 62% along c, a contrast of 8 points.", "Between 0.5 and 5 eV, a small sphere of it in water absorbs with its most prominent peak at 3.03 eV, where its cross-section for each volume is 35 μm² per μm³ and ε is −2.6 + 7.0i for the polarisation that absorbs most. By 5 eV that cross-section has risen further, to 49. The sphere's plasmon needs ε₁ near −3.5 and a small ε₂.", "From 2.30 eV to 3.29 eV, ε₁ is negative for one polarisation and positive for another, and that is the widest of several such stretches. But to count as hyperbolic it has to be larger in size than ε₂ in both, and no such range is 0.05 eV wide. Within that stretch it comes nearest at 3.10 eV, where ε is 2.0 + 7.5i across c and −1.9 + 6.8i along c."]}, "run_times": {"this_property": ["r²SCAN single point with independent-particle optics (6 atoms, 1,152 k-points, 95 bands, k·p interpolation between the k-points, spin-polarised): 54 s on 4 vCPUs (AMD EPYC)."]}}